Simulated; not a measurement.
{"formula": "Ca2TaN3", "space_group": "Cmc2_1", "property": "Bader charges", "method": {"name": "r²SCAN, with Bader's analysis of the density", "program": "our DFT code", "known_error": "In our tests on over 100 crystals, our DFT code's and VASP's mean charges of an element differed by 0.01 e in the median, and by about 0.3 e at most, in perchlorates, where our DFT code's match a calculation with all the electrons."}, "notes": ["Sites are numbered by element in the order of the structure's list, and are given only where an element's atoms differ by 0.05 e or more.", "A Bader charge is not an oxidation state: in a salt it's usually smaller, and in an alloy it also counts how the atoms share the space.", "Our own script averages the atoms' charges, and gives any maximum of the density on a bond between two like atoms of a non-metal or metalloid to those atoms.", "The values leave out spin–orbit coupling.", "The remaining notes are on the crystal's structure and ground state.", "The gap in r²SCAN is typically 20 to 30% too narrow, by our tests.", "With spin–orbit coupling a gap in r²SCAN is usually too narrow, so it needn't be nearer the real one than the gap without."], "structure": {"cell": {"a": 11.34, "b": 6.696, "c": 5.123}, "sites": [["Ca", "8b", 0.1648, 0.1637, 0], ["Ta", "4a", 0, 0.3408, 0.4668], ["N", "4a", 0, 0.3747, 0.0876], ["N", "8b", 0.1428, 0.1914, 0.5249]], "relaxed_in": "r²SCAN", "starting_structure": "a calculated one from the Alexandria database"}, "values": {"mean_charges_e": {"Ca": 1.49, "Ta": 2.42, "N": -1.8}, "charges_of_unlike_sites_e": {"N1": -1.75, "N2": -1.82}, "mean_basin_volumes_Å3": {"Ca": 13.2, "Ta": 12.4, "N": 19.5}}, "ground_state": {"method": "r²SCAN", "program": "our DFT code", "energy_above_hull_meV_per_atom": 0, "magnetic_order": "none"}, "run_times": {"this_property": ["Our DFT code, r²SCAN single point with Bader charges (12 atoms, 192 k-points): 20 s on 4 vCPUs (AMD EPYC)."]}}